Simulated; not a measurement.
{"property": "core-level binding energies and their shifts (XPS)", "surface": "hydroxylated monoclinic ZrO₂(-111), with 4.5 bridging OH per nm²", "species": "BuSH (butanethiol), adsorbed whole. Its S is bonded to 1 Zr of the surface. It donates 1 hydrogen bond. Within the slab 1 Zr–O bond opened.", "structure_from": "r²SCAN+rVV10 in our DFT code relaxed it, after a search with a learned potential. It's the lowest structure found in which the adsorbate stays whole, but the search also met a lower product of a reaction. In that functional it lies at -1.11 eV from the clean slab and the free adsorbate.", "series": ["Core levels after adsorption of H2S and the thiols, RSH, on hydroxylated monoclinic ZrO₂(-111), with 4.5 bridging OH per nm², changing the group R", "Core levels after adsorption of butyl compounds, BuX, on hydroxylated monoclinic ZrO₂(-111), with 4.5 bridging OH per nm², changing the head group X", "Core levels after adsorption of BuSH on hydroxylated crystalline oxides, changing the oxide"], "slab": "The slab was cut from the bulk crystal, with 3 trilayers, of which the lowest is held. Water was split on it, at places that were sought with the learned potential PET-MAD and ranked in r²SCAN+rVV10. Its back has the same ending, which is held too. Here its cell has 22 H, 78 O, 36 Zr, 4 C and S in all, on 1.33 nm², which makes 0.75 of the added species per nm². Every OH bridges two Zr, whereas half of those on the like face of HfO₂ are terminal, so the two differ in their sites as well as their cation.", "definition": "A binding energy is the energy that takes one electron out of that atom's core shell, with the other electrons relaxed and the nuclei held, as in the main line of an X-ray photoelectron spectrum (XPS). It counts from the clean face's vacuum level, with the substrate's own lines held where they are on the clean face, as spectra are aligned in practice. A measured spectrum counts from the sample's Fermi level, and so lies several eV lower, so it's the distances between the lines here, the substrate's included, that compare with one. A shift is this line less the other, so that a positive one is a higher binding energy. Its initial-state part is the change in the depth of the shell's Kohn–Sham level without a hole, and its final-state part is the rest, which is negative where the hole is better screened. Satellites, multiplets and vibrations are left out.", "method": "Plane-wave PAW DFT in VASP 6.6.1, in r²SCAN, HSE06 and PBEsol, all on that one structure, with a cutoff of 450 eV, real-space projectors, Gaussian smearing of 0.05 eV, the Γ point, and the Coulomb kernel cut off across the vacuum. The PAW files are H, O, Zr_sv, C and S_GW. Each energy is the difference of two self-consistent total energies, with and without the hole (ΔSCF). The hole is spherical and has no spin, and the rest of the core is frozen. The runs have no spin. The electron leaves the slab. Our own classical correction turns the thin slab, with a hole in every cell, into a thick solid with one hole. It treats the hole as a charge in a layered dielectric (after Komsa and Pasquarello, Phys. Rev. Lett. 110, 095505, 2013), whose permittivity is the slab's own answer to a field in r²SCAN. With a hole the bands' fillings are held, with few or no empty bands, so VASP's warnings of too few bands and of their order are expected. The energy is minimised until a step gains under 3 meV, or for at most 16 steps (twice, if those still gain over 30), in PBEsol from the ground state's orbitals, and then in each other functional from the last one's. That aims at the state which grows out of the ground state, though where the hole pulls an empty level down, electrons can drift into it. Charges are Bader's, from critic2, and count the hole's own. They're only a rough guide to a shift, since a hole makes its atom's basin swell, and the border between two atoms of one element moves easily. So a species' gain of Bader electrons overstates what the hole draws from the slab, most of all where its atom is bonded to the surface. A bond here is a distance within about 0.4 Å of the sum of two covalent radii.", "scale": "The calculation gives only differences, so each functional is made to match one measured line of each element, which no shift depends on: S 2p3/2 at 170.2 eV in H2S gas (as given by Jolly, 1980); C 1s at 290.84 eV in CH4 gas (as given by Wang and Chong, 2025); Zr 3d5/2 at 178.8 eV from the Fermi level in zirconium (as given by the X-Ray Data Booklet), with HSE06 made to match r²SCAN on ZrCl4 gas instead; O 1s at 539.9 eV in H2O gas (as given by Ozaki et al., 2016). ", "known_errors": "Our lab check was on OH, water and small molecules on oxides, half of them on TiO₂. r²SCAN missed 14 measured shifts between two lines of one element in one sample by 0.30 eV on average, or 11% of their mean size (HSE06 by 0.31 eV and PBEsol by 0.29 eV), and by 1.1 at most, and had the right sign in 14 of the 14 of 0.2 eV or more. It missed 4 distances between lines of unlike elements by 0.34 eV on average, or 0.16% (HSE06 by 0.26 eV and PBEsol by 0.53 eV), and by 0.5 at most. That met our own marks. It had no case like this one, with such a species on this sort of substrate, so these values' errors may be larger. A transition metal's own line in a compound is less sure: r²SCAN missed 6 measured shifts of Ti, Cr, Fe and Co between gases by 0.45 eV on average, or 18% (HSE06 by 0.30 eV). The scale of Zr is set in a metallic crystal, and carries over to other materials less well. On such scales r²SCAN's binding energies of gases were off from measurements by -0.1 to +0.1 eV for Sn, -1.2 to -0.3 eV for Ti, -1.1 to -0.3 eV for Cr, +0.3 to +0.4 eV for Fe and +0.2 to +0.9 eV for Co (at most 0.3%), and no other element was tested. A distance between such a line and another element's has that error too, and shifts between like compounds should be surer. On the molecules by which we chose the PAW files, r²SCAN's shifts differed on average from those of all-electron PySCF, whose whole core relaxes, by 0.29 eV for S (6%; 6 molecules; 0.05 eV in the final-state part alone), 0.05 eV for C (1%; 10 molecules; 0.03 eV in the final-state part alone), 0.05 eV for Zr (2%; 4 molecules; 0.05 eV in the final-state part alone) and 0.03 eV for O (2%; 8 molecules; 0.05 eV in the final-state part alone). In tests on a few insulators and semiconductors, a line moved by 0.03 eV on average and 0.16 at most with the holes twice as far apart, at the same coverage (21 holes, in PBEsol); by 0.03 eV on average and 0.10 at most with a thicker slab (9 holes, in PBEsol); by 0.01 eV on average and 0.08 at most with a finer k-mesh (15 holes, in PBEsol); by 0.03 eV on average and 0.13 at most with a cutoff of 600 eV and exact projectors (9 holes, in r²SCAN). Between our thin slabs of one compound, the distance of the substrate's own lines from each other varies by up to about 0.4 eV (0.7 in SrTiO₃). No shift of a surface species from a free molecule was checked against measurements, and such a one also has the error of the face's vacuum level. The lines are for this coverage, and include the field of the species in the other cells. In three PBEsol tests outside metals, a quarter of the coverage moved a line by 0.14 to 0.37 eV, or 14 to 27% of the species' change to the vacuum level. A line also depends on its structure: bonds 0.02 Å shorter moved one molecule's Hf 4f by 0.22 eV.", "substrate": {"about": "Its own lines are of a hole on one atom near the clean slab's middle, which is only 5 Å under its outermost atoms, moved by their initial-state shifts to the mean of that element's atoms there.", "binding_energy_eV": {"Zr 3d5/2": {"r²SCAN": 186.1, "HSE06": 186.12, "PBEsol": 185.78}, "O 1s": {"r²SCAN": 534.66, "HSE06": 534.63, "PBEsol": 534.83}}, "standard_deviation_of_those_atoms'_levels_in_r²SCAN_eV": {"Zr": 0.05, "O": 0.22}, "electronic_permittivity_in_the_slab's_middle_in_r²SCAN": 4.9, "change_of_the_vacuum_level_from_the_clean_face's_in_r²SCAN_eV": -0.17}, "lines": [{"line": "S 2p3/2", "atom": "S1", "which_is": "S in BuSH, bonded to H and C, and to Zr of the surface", "atoms_like_it_with_itself": 1, "bond_lengths_ang": {"H": [1.4], "C": [1.83], "surface Zr": [2.83]}, "hydrogen_bonds": ["donated to O, 1.67 Å from the H"], "height_over_the_clean_face's_outermost_heavy_atom_ang": 1.5, "binding_energy_eV": {"r²SCAN": 167.56, "HSE06": 167.63, "PBEsol": 167.59}, "shifts": [{"from": "free BuSH's S bonded to H and C", "eV": {"r²SCAN": -1.48, "HSE06": -1.44, "PBEsol": -1.49}, "initial-state_part_in_r²SCAN_eV": 0.22, "final-state_part_in_r²SCAN_eV": -1.7}], "in_r²SCAN": {"bader_charge_without_and_with_the_hole_e": [-0.3, -0.19], "species'_gain_of_bader_electrons_with_the_hole": 0.23, "correction_for_the_hole's_images_already_included_eV": 2.65}}, {"line": "C 1s", "atom": "C2", "which_is": "C in BuSH, bonded to 2 H, C and S", "atoms_like_it_with_itself": 1, "bond_lengths_ang": {"H": [1.09, 1.09], "C": [1.52], "S": [1.83]}, "height_over_the_clean_face's_outermost_heavy_atom_ang": 2.1, "binding_energy_eV": {"r²SCAN": 290.11, "HSE06": 290.17, "PBEsol": 290.1}, "shifts": [{"from": "free BuSH's C bonded to 2 H, C and S", "eV": {"r²SCAN": -1.17, "HSE06": -1.14, "PBEsol": -1.22}, "initial-state_part_in_r²SCAN_eV": 0.09, "final-state_part_in_r²SCAN_eV": -1.26}], "in_r²SCAN": {"bader_charge_without_and_with_the_hole_e": [-0.08, -1.07], "species'_gain_of_bader_electrons_with_the_hole": 0.16, "correction_for_the_hole's_images_already_included_eV": 2.76}}, {"line": "C 1s", "atom": "C3", "which_is": "C in BuSH, bonded to 2 H and 2 C", "atoms_like_it_with_itself": 2, "bond_lengths_ang": {"H": [1.1, 1.1], "C": [1.52, 1.53]}, "height_over_the_clean_face's_outermost_heavy_atom_ang": 1.6, "binding_energy_eV": {"r²SCAN": 289.64, "HSE06": 289.68, "PBEsol": 289.63}, "shifts": [{"from": "free BuSH's C bonded to 2 H and 2 C (the mean of 2 such atoms, at 290.67 eV in r²SCAN)", "eV": {"r²SCAN": -1.03, "HSE06": -1.01, "PBEsol": -1.1}, "initial-state_part_in_r²SCAN_eV": 0.21, "final-state_part_in_r²SCAN_eV": -1.24}], "in_r²SCAN": {"bader_charge_without_and_with_the_hole_e": [0.03, -1.08], "species'_gain_of_bader_electrons_with_the_hole": 0.11, "range_of_the_like_atoms'_initial-state_shifts_from_this_one_eV": [0.0, 0.1], "correction_for_the_hole's_images_already_included_eV": 2.72}}, {"line": "C 1s", "atom": "C4", "which_is": "C in BuSH, bonded to 3 H and C", "atoms_like_it_with_itself": 1, "bond_lengths_ang": {"H": [1.09, 1.09, 1.09], "C": [1.52]}, "height_over_the_clean_face's_outermost_heavy_atom_ang": 2.3, "binding_energy_eV": {"r²SCAN": 289.52, "HSE06": 289.54, "PBEsol": 289.49}, "shifts": [{"from": "free BuSH's C bonded to 3 H and C", "eV": {"r²SCAN": -1.12, "HSE06": -1.11, "PBEsol": -1.18}, "initial-state_part_in_r²SCAN_eV": -0.05, "final-state_part_in_r²SCAN_eV": -1.07}], "in_r²SCAN": {"bader_charge_without_and_with_the_hole_e": [0.01, -1.11], "species'_gain_of_bader_electrons_with_the_hole": 0.08, "correction_for_the_hole's_images_already_included_eV": 2.83}}, {"line": "Zr 3d5/2", "atom": "Zr5", "which_is": "surface Zr bonded to 6 O, and to S of the species", "atoms_like_it_with_itself": 1, "bond_lengths_ang": {"O": [2.04, 2.16, 2.18, 2.19, 2.19, 2.23], "species S": [2.83]}, "height_over_the_clean_face's_outermost_heavy_atom_ang": -1.3, "binding_energy_eV": {"r²SCAN": 186.25, "HSE06": 186.29, "PBEsol": 185.91}, "shifts": [{"from": "the substrate's own line", "eV": {"r²SCAN": 0.14, "HSE06": 0.17, "PBEsol": 0.13}, "initial-state_part_in_r²SCAN_eV": 0.17, "final-state_part_in_r²SCAN_eV": -0.03}], "in_r²SCAN": {"bader_charge_without_and_with_the_hole_e": [2.63, 2.64], "correction_for_the_hole's_images_already_included_eV": 2.34}}, {"line": "O 1s", "atom": "O6", "which_is": "surface O bonded to H and Zr", "atoms_like_it_with_itself": 1, "bond_lengths_ang": {"H": [0.96], "Zr": [2.08]}, "hydrogen_bonds": ["accepted from S, 1.67 Å from the H"], "height_over_the_clean_face's_outermost_heavy_atom_ang": 0.4, "binding_energy_eV": {"r²SCAN": 535.62, "HSE06": 535.56, "PBEsol": 535.7}, "shifts": [{"from": "the substrate's own line", "eV": {"r²SCAN": 0.96, "HSE06": 0.93, "PBEsol": 0.87}, "initial-state_part_in_r²SCAN_eV": 0.01, "final-state_part_in_r²SCAN_eV": 0.95}], "in_r²SCAN": {"bader_charge_without_and_with_the_hole_e": [-1.28, -0.8], "correction_for_the_hole's_images_already_included_eV": 2.48}}], "agreement_of_the_functionals": {"shifts_whose_sign_they_agree_on": 6, "shifts_whose_sign_they_disagree_on": 0, "their_mean_span": "0.07 eV, or 7% of the shifts' mean size"}, "clean_face's_top_atoms'_binding_energies_in_r²SCAN_eV": ["O bonded to H and 2 Zr, 0.0 Å deep: 535.68", "O bonded to H and 2 Zr, 0.3 Å deep: 536.22", "Zr bonded to 7 O, 1.2 Å deep: 186.55", "O bonded to 3 Zr, 1.2 Å deep: 534.07", "Zr bonded to 6 O, 1.7 Å deep: 185.88", "O bonded to 4 Zr, 2.6 Å deep: 534.58", "Zr bonded to 7 O, 2.0 Å deep: 186.24", "O bonded to 3 Zr, 1.8 Å deep: 534.34", "O bonded to 3 Zr, 2.8 Å deep: 534.17"], "structure": {"about": "In Å, with z along the outward normal. The atoms with lines are numbered, and the rest of the species and the slab's nearest atoms follow.", "cell_ang": [[11.97, 0.0, 0.0], [-4.981, 11.115, 0.0], [0.0, 0.0, 24.0]], "atoms": ["S1 0.00 0.00 0.00", "C2 -0.91 1.45 0.64", "C3 0.77 3.34 0.15", "C4 1.73 4.35 0.76", "Zr5 0.56 0.12 -2.77", "O6 -2.47 -1.47 -1.05", "C 0.02 2.52 1.19", "H 1.20 5.02 1.45", "H 2.52 3.85 1.32", "H 2.19 4.98 -0.01", "H 1.33 2.66 -0.51", "H 0.03 3.88 -0.46", "H 0.74 2.06 1.88", "H -0.58 3.20 1.80", "H -1.54 1.85 -0.16", "H -1.56 1.07 1.43", "H -1.13 -0.76 -0.35", "H -3.29 -1.21 -0.62", "O 1.61 -0.63 -4.34", "Zr -2.46 -1.44 -3.13", "O 2.00 1.73 -2.70", "O -0.54 1.96 -2.43", "O -1.24 0.14 -4.02", "O -0.36 -1.85 -2.58", "O 2.28 -0.93 -1.82", "O -4.10 -4.51 -1.76", "H -2.98 3.59 -1.30", "H 4.37 4.15 -1.08", "H -3.57 -3.85 -1.30", "O -3.47 2.88 -1.74", "Zr 0.73 3.51 -3.11", "O 0.32 5.47 -2.72", "O -4.46 -2.02 -2.90", "H 2.73 -0.45 -1.12", "O -3.59 0.41 -3.08", "O 2.73 4.13 -3.18", "O 4.82 3.40 -1.48", "O -2.06 -3.40 -3.83", "Zr 3.36 -1.69 -3.52", "Zr -2.36 2.01 -3.46", "O 4.10 -4.01 -1.50"]}, "run_times": ["the ground state of a slab in VASP, in PBEsol and then r²SCAN and then HSE06, with its answer to a field (141 atoms): 3,799 s on 16 vCPUs (Intel Xeon).", "a core hole of a slab in VASP, in PBEsol and then r²SCAN and then HSE06, 6 runs (141 atoms): 1,851 to 3,269 s each on 16 vCPUs (AMD EPYC, Intel Xeon)."]}